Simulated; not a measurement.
{"property": "hyperfine couplings of a paramagnetic defect, as ESR and ENDOR would see them", "host": "α-Al₂O₃", "formula": "Al2O3", "defect": "Ga on a site of Al next to Ga on a site of Al", "symbol": "Ga_Al–Ga_Al", "charge": -1, "spin_S": "1/2", "method": "Every coupling is calculated by DFT, and not measured, in the plane-wave PAW program VASP 6.6.1 (a patched build), with the tensors as in Szász, Hornos, Marsman and Gali (Phys. Rev. B 88, 075202). Each is under its method's name: the screened hybrid HSE06; DD-PBE0, an unscreened hybrid with a share of 1/ε∞ = 0.322 of exact exchange (with ε∞ from r²SCAN in our DFT code); the meta-GGA r²SCAN; or the GGA PBEsol. With less exact exchange a trapped carrier tends to spread further. The cell has 190 sites, on r²SCAN's lattice from our DFT code, with the Γ point alone, a cutoff of 405 eV and the PAW files Al_GW, Ga_d_GW and O. The starting structure and the spin came from an earlier search over sites, shapes and spins, in r²SCAN and HSE06 in our DFT code. HSE06 relaxed it at that spin, aiming at forces under 0.05 eV/Å. Each method was then made self-consistent at that one structure and spin, from HSE06's orbitals. The contact term includes VASP's perturbative term for the core's polarisation at O, which VASP finds with a GGA's potential in every method. It leaves out the frozen core's polarisation at Al and Ga. The calculation is scalar-relativistic, with no spin–orbit coupling, and so has no g shift and no orbital term. It has no vibrations either. Nuclear spins, moments and abundances are from EasySpin's table, after Stone (IAEA INDC(NDS)-0658 and 0650).", "lab_check": "For nuclei other than transition-metal guests' own, the method passed its check against 73 measured couplings of 45 centres: HSE06's median error in a coupling's size was 7%, with 65 within 30%. DD-PBE0's was 7%, r²SCAN's 10% and PBEsol's 19%. HSE06's median error in 16 measured quadrupole couplings' sizes was 8%, and 58 of 71 centres had the point group of their source's model. Signs weren't checked, and many of the measured values were read from abstracts or from others' tables. Another 8 measured centres have no finished calculation.", "known_error": "In tests in HSE06 on a few centres, the largest coupling of the atom with the most spin changed by up to 7% in a cell twice as large (5 centres, in SiC, AlN, Si₃N₄ and HfO₂), by up to 3% with a higher cutoff and finer grids (9 centres), and by under 1% when relaxed further (10). In the first two of those tests, weaker couplings changed by up to 11% and 6%. All of those were at the Γ point. For five more centres in smaller cells of InGaZnO₄, In₂O₃ and ZnO, three of them at a mean-value point, the higher cutoff and finer grids changed none by over 4%. In narrower gaps the spin reaches further, and the errors are larger: for Se⁺ in Si, in PBEsol, 512 sites on a mesh changed the nearest Si's coupling by about 20%, and a weaker one by over a factor of two. Each PAW file was tested on a few small radicals or free ions, against all-electron X2C in PySCF in the same functional, with the coupling's operator by our own code. Each isotope below has VASP's error in a for the worst test with s-like spin, and for the worst with pure p or d spin, whose a comes from polarisation alone, where there was such a test. Those errors are percentages of the all-electron HSE06 value, and a positive one lies on the side away from zero. With p or d spin, much of r²SCAN's and PBEsol's difference from HSE06 in a is this error in the core's treatment, so b and the atoms' spins compare the functionals more fairly. The field gradients weren't tested in that way. Quadrupole couplings of B, Zn, Ga, Ge and In may be somewhat off. Searching 61 defects again, with three times the random moves, found a lower state at 7 of their 183 stable charges (4%).", "definitions": "Couplings are for H = S·A·I, with the state's whole spin S, and include the sign of the isotope's magnetic moment. The isotropic part a is the contact term. The axial part b is half of the dipolar principal value of largest size, so an axial tensor has a + 2b along its axis and a − b across it. At g = 2, 28.0 MHz splits a line by 1 mT. Vzz is the electric field gradient's principal value of largest size, and η is |Vxx − Vyy|/|Vzz|. In the methods other than HSE06, b and Vzz are from the principal values whose axes lie nearest to HSE06's. An atom's spin is the net spin, in electrons, of all the space that is nearer to it than to any other atom, so a vacancy's is shared among its neighbours. The parts by angular momentum are those within its PAW sphere, which misses much of a diffuse orbital and can take in some of a neighbour's. Places are in Å from the defect's middle. They and the axes are in the Cartesian frame of the primitive cell below. A small v is a vacancy.", "notes": ["In the search this charge was never the lowest, at any Fermi level in the gap, so it would be seen only out of equilibrium, as after light or irradiation.", "The quadrupole coupling of Al may be somewhat too small, through its PAW file."], "structure_in_HSE06": {"in_words": "One Ga lies on a 6-fold site of Al, with 6 O at 1.98 to 2.29 Å. One Ga lies on a 6-fold site of Al, with 6 O at 1.86 to 2.12 Å. Those two atoms are 2.85 Å apart.", "atoms_as_element_x_y_z_spin": ["Ga 0.00 -1.37 0.41 0.43", "Ga 0.00 1.37 -0.41 0.00", "O 0.78 -0.07 -1.31 0.05", "O -1.72 1.52 -1.20 0.00", "O 0.96 2.82 -1.20 0.00", "O -1.05 -2.93 1.02 0.10", "O -0.85 0.32 1.06 0.11", "O 1.90 -1.48 1.02 0.11", "O 1.49 1.41 1.02 0.00", "O -0.75 2.75 1.02 0.00", "O -1.53 -1.39 -1.27 0.04", "O 0.79 -2.68 -1.27 0.04"]}, "spin_on_all_atoms_by_element": {"HSE06": {"Al": 0.04, "Ga": 0.44, "O": 0.53}, "DD-PBE0": {"Al": 0.03, "Ga": 0.45, "O": 0.53}, "r²SCAN": {"Al": 0.04, "Ga": 0.43, "O": 0.53}, "PBEsol": {"Al": 0.07, "Ga": 0.37, "O": 0.56}}, "isotopes": {"⁶⁹Ga": {"I": "3/2", "γ/2π_MHz/T": 10.248, "Q_barn": 0.171, "natural_abundance_percent": 60.108, "tests_on_radicals": {"with s-like spin": {"all_electron_a_in_HSE06_MHz": 1783, "VASP's_error_percent": {"HSE06": -1, "r²SCAN": -3, "PBEsol": 0}}, "with pure p spin": {"all_electron_a_in_HSE06_MHz": -310, "VASP's_error_percent": {"HSE06": 22, "r²SCAN": 31, "PBEsol": 5}}, "VASP's_error_in_b_in_HSE06_percent": -2}}, "¹⁷O": {"I": "5/2", "γ/2π_MHz/T": -5.774, "Q_barn": -0.0256, "natural_abundance_percent": 0.038, "tests_on_radicals": {"with s-like spin": {"all_electron_a_in_HSE06_MHz": -275, "VASP's_error_percent": {"HSE06": 3, "r²SCAN": 15, "PBEsol": 6}}, "with pure p spin": {"all_electron_a_in_HSE06_MHz": -58.8, "VASP's_error_percent": {"HSE06": 5, "r²SCAN": 69, "PBEsol": 19}}, "VASP's_error_in_b_in_HSE06_percent": 2}}, "²⁷Al": {"I": "5/2", "γ/2π_MHz/T": 11.103, "Q_barn": 0.1466, "natural_abundance_percent": 100.0, "tests_on_radicals": {"with s-like spin": {"all_electron_a_in_HSE06_MHz": 640, "VASP's_error_percent": {"HSE06": -1, "r²SCAN": -5, "PBEsol": 0}}, "with pure p spin": {"all_electron_a_in_HSE06_MHz": -118, "VASP's_error_percent": {"HSE06": 4, "r²SCAN": 11, "PBEsol": -4}}, "VASP's_error_in_b_in_HSE06_percent": 0}}}, "about_the_shells": "No symmetry was imposed on the runs. The approximate point group has those of the crystal's operations that keep the nearby atoms within 0.07 Å (0.2 Å in a flexible network, if its bonds match), and the main spins and their couplings within 15%, in HSE06 or on a mesh if one was run. Spins and tensors are averaged over it, since the supercell and its k-point often have less symmetry than the defect. Where they split like nuclei by more than that, the group found is too low. A shell is the nuclei of one element that lie about as far from the defect's middle and whose principal values match within about 5% of the largest, by symmetry or by chance. Its values are their mean, and its place, neighbours and axis are those of one of them. Only the defect's own atoms, those with the most spin and the most strongly coupled are given, and none that lies nearly as close to the defect's image in the next cell. The values are for one frozen structure, whose spin can be gathered on fewer atoms than ESR finds. A real centre that hops or tunnels between like distortions shows their average, and one on another of the host's sites may differ.", "approximate_point_group": "C1", "shells": [{"nucleus": "⁶⁹Ga", "count": 1, "role": "the defect's own and the one with the most spin in HSE06", "place_Å": "0.00 -1.37 0.41", "neighbours": "4 O at 1.98 to 2.27 Å", "spin_on_each_atom": {"HSE06": 0.435, "DD-PBE0": 0.444, "r²SCAN": 0.424, "PBEsol": 0.366}, "spin_in_its_sphere_in_HSE06": {"s": 0.423, "p": 0.007, "d": 0.001}, "isotropic_a_MHz": {"HSE06": 9021, "DD-PBE0": 9332, "r²SCAN": 8797, "PBEsol": 7488}, "axial_b_MHz": {"HSE06": 3.76, "DD-PBE0": 4.2, "r²SCAN": 3.95, "PBEsol": 2.29}, "principal_values_in_HSE06_MHz": [9029, 9018, 9017], "quadrupole_coupling_eQVzz/h_MHz": {"HSE06": 21.8, "DD-PBE0": 21.9, "r²SCAN": 21.7, "PBEsol": 21.5}, "η_in_HSE06": 0.1}, {"nucleus": "⁶⁹Ga", "count": 1, "role": "the defect's own", "place_Å": "0.00 1.37 -0.41", "from_the_nearest_atom_with_the_most_spin_Å": 2.85, "neighbours": "6 O at 1.86 to 2.12 Å", "spin_on_each_atom": {"HSE06": 0.001, "DD-PBE0": 0.001, "r²SCAN": 0.002, "PBEsol": 0.005}, "spin_in_its_sphere_in_HSE06": {"s": 0.001, "p": -0.001, "d": -0.001}, "isotropic_a_MHz": {"HSE06": 28.5, "DD-PBE0": 17.6, "r²SCAN": 55.6, "PBEsol": 91.9}, "axial_b_MHz": {"HSE06": -0.23, "DD-PBE0": -0.25, "r²SCAN": -0.19, "PBEsol": -0.17}, "principal_values_in_HSE06_MHz": [29.0, 28.5, 28.1], "quadrupole_coupling_eQVzz/h_MHz": {"HSE06": 10.1, "DD-PBE0": 10.3, "r²SCAN": 9.69, "PBEsol": 9.44}, "η_in_HSE06": 0.44}, {"nucleus": "¹⁷O", "count": 1, "place_Å": "-0.85 0.32 1.06", "from_the_nearest_atom_with_the_most_spin_Å": 2.0, "neighbours": "2 Al at 1.79 to 1.86 Å and 2 Ga at 1.99 to 2.00 Å", "spin_on_each_atom": {"HSE06": 0.108, "DD-PBE0": 0.11, "r²SCAN": 0.107, "PBEsol": 0.102}, "spin_in_its_sphere_in_HSE06": {"s": 0.02, "p": 0.073}, "isotropic_a_MHz": {"HSE06": -186, "DD-PBE0": -189, "r²SCAN": -186, "PBEsol": -170}, "core's_part_of_a_in_HSE06_MHz": 10.0, "axial_b_MHz": {"HSE06": -15.9, "DD-PBE0": -16.4, "r²SCAN": -15.7, "PBEsol": -14.1}, "principal_values_in_HSE06_MHz": [-218, -170, -170], "axis_of_b_in_HSE06": "-0.45 0.85 0.27", "quadrupole_coupling_eQVzz/h_MHz": {"HSE06": -1.94, "DD-PBE0": -1.99, "r²SCAN": -1.82, "PBEsol": -1.65}, "η_in_HSE06": 1.0}, {"nucleus": "¹⁷O", "count": 1, "place_Å": "1.90 -1.48 1.02", "from_the_nearest_atom_with_the_most_spin_Å": 2.0, "neighbours": "3 Al at 1.81 to 1.92 Å and 1 Ga at 2.00 Å", "spin_on_each_atom": {"HSE06": 0.106, "DD-PBE0": 0.108, "r²SCAN": 0.105, "PBEsol": 0.099}, "spin_in_its_sphere_in_HSE06": {"s": 0.018, "p": 0.073}, "isotropic_a_MHz": {"HSE06": -169, "DD-PBE0": -173, "r²SCAN": -167, "PBEsol": -149}, "core's_part_of_a_in_HSE06_MHz": 10.4, "axial_b_MHz": {"HSE06": -16.0, "DD-PBE0": -16.4, "r²SCAN": -15.8, "PBEsol": -14.1}, "principal_values_in_HSE06_MHz": [-201, -153, -153], "axis_of_b_in_HSE06": "0.98 -0.09 0.19", "quadrupole_coupling_eQVzz/h_MHz": {"HSE06": 1.88, "DD-PBE0": 1.89, "r²SCAN": 1.8, "PBEsol": 1.79}, "η_in_HSE06": 0.79}, {"nucleus": "¹⁷O", "count": 1, "place_Å": "-1.05 -2.93 1.02", "from_the_nearest_atom_with_the_most_spin_Å": 1.98, "neighbours": "3 Al at 1.81 to 1.92 Å and 1 Ga at 1.98 Å", "spin_on_each_atom": {"HSE06": 0.1, "DD-PBE0": 0.102, "r²SCAN": 0.099, "PBEsol": 0.094}, "spin_in_its_sphere_in_HSE06": {"s": 0.017, "p": 0.069}, "isotropic_a_MHz": {"HSE06": -160, "DD-PBE0": -164, "r²SCAN": -159, "PBEsol": -144}, "core's_part_of_a_in_HSE06_MHz": 9.76, "axial_b_MHz": {"HSE06": -15.1, "DD-PBE0": -15.5, "r²SCAN": -14.9, "PBEsol": -13.4}, "principal_values_in_HSE06_MHz": [-190, -145, -145], "axis_of_b_in_HSE06": "0.57 0.80 -0.19", "quadrupole_coupling_eQVzz/h_MHz": {"HSE06": 1.93, "DD-PBE0": 1.93, "r²SCAN": 1.85, "PBEsol": 1.85}, "η_in_HSE06": 0.66}, {"nucleus": "¹⁷O", "count": 1, "place_Å": "0.78 -0.07 -1.31", "from_the_nearest_atom_with_the_most_spin_Å": 2.29, "neighbours": "2 Al at 1.80 to 1.89 Å and 1 Ga at 1.86 Å", "spin_on_each_atom": {"HSE06": 0.046, "DD-PBE0": 0.046, "r²SCAN": 0.045, "PBEsol": 0.046}, "spin_in_its_sphere_in_HSE06": {"s": 0.008, "p": 0.027}, "isotropic_a_MHz": {"HSE06": -72.0, "DD-PBE0": -71.2, "r²SCAN": -74.2, "PBEsol": -73.9}, "core's_part_of_a_in_HSE06_MHz": 3.65, "axial_b_MHz": {"HSE06": -6.14, "DD-PBE0": -6.27, "r²SCAN": -5.97, "PBEsol": -5.69}, "principal_values_in_HSE06_MHz": [-84.3, -65.9, -65.7], "axis_of_b_in_HSE06": "-0.27 -0.43 0.86", "quadrupole_coupling_eQVzz/h_MHz": {"HSE06": -3.25, "DD-PBE0": -3.26, "r²SCAN": -3.12, "PBEsol": -3.07}, "η_in_HSE06": 0.89}, {"nucleus": "¹⁷O", "count": 1, "place_Å": "-1.53 -1.39 -1.27", "from_the_nearest_atom_with_the_most_spin_Å": 2.27, "neighbours": "3 Al at 1.81 to 1.93 Å", "spin_on_each_atom": {"HSE06": 0.043, "DD-PBE0": 0.043, "r²SCAN": 0.041, "PBEsol": 0.042}, "spin_in_its_sphere_in_HSE06": {"s": 0.006, "p": 0.026}, "isotropic_a_MHz": {"HSE06": -59.1, "DD-PBE0": -59.1, "r²SCAN": -59.5, "PBEsol": -57.5}, "core's_part_of_a_in_HSE06_MHz": 3.65, "axial_b_MHz": {"HSE06": -5.81, "DD-PBE0": -5.93, "r²SCAN": -5.6, "PBEsol": -5.36}, "principal_values_in_HSE06_MHz": [-70.7, -53.3, -53.2], "axis_of_b_in_HSE06": "0.59 0.12 0.80", "quadrupole_coupling_eQVzz/h_MHz": {"HSE06": 2.39, "DD-PBE0": 2.42, "r²SCAN": 2.22, "PBEsol": 2.11}, "η_in_HSE06": 0.72}, {"nucleus": "²⁷Al", "count": 1, "place_Å": "2.41 0.02 -2.06", "from_the_nearest_atom_with_the_most_spin_Å": 3.72, "neighbours": "6 O at 1.80 to 1.99 Å", "spin_on_each_atom": {"HSE06": 0.003, "DD-PBE0": 0.003, "r²SCAN": 0.003, "PBEsol": 0.004}, "spin_in_its_sphere_in_HSE06": {"s": 0.001, "p": 0.001}, "isotropic_a_MHz": {"HSE06": 13.4, "DD-PBE0": 11.8, "r²SCAN": 14.7, "PBEsol": 20.0}, "axial_b_MHz": {"HSE06": 0.57, "DD-PBE0": 0.57, "r²SCAN": 0.54, "PBEsol": 0.52}, "principal_values_in_HSE06_MHz": [14.5, 13.0, 12.6], "axis_of_b_in_HSE06": "0.96 -0.05 -0.27", "quadrupole_coupling_eQVzz/h_MHz": {"HSE06": -5.03, "DD-PBE0": -5.09, "r²SCAN": -4.8, "PBEsol": -4.75}, "η_in_HSE06": 0.44}], "agreement_between_methods": {"about": "Each is against HSE06. The overlap is 1 − Σ|s − s′|/Σ(|s| + |s′|) over all atoms, and is 1 where their spins are the same. The counts and the mean are over the shells above that have a principal value of 5 MHz or more in HSE06, and the mean is of the changes' sizes, in the principal value whose axis lies nearest to that of HSE06's largest.", "DD-PBE0": {"overlap_of_the_atoms'_spins": 0.99, "shells_with_the_same_sign_of_a": "8 of 8", "same_strongest_shell": true, "mean_change_in_the_largest_principal_value_percent": 8}, "r²SCAN": {"overlap_of_the_atoms'_spins": 0.98, "shells_with_the_same_sign_of_a": "8 of 8", "same_strongest_shell": true, "mean_change_in_the_largest_principal_value_percent": 14}, "PBEsol": {"overlap_of_the_atoms'_spins": 0.91, "shells_with_the_same_sign_of_a": "8 of 8", "same_strongest_shell": true, "mean_change_in_the_largest_principal_value_percent": 39}}, "host_crystal": {"space_group": "R-3c", "primitive_cell_Å": ["-4.7596 0.0000 0.0000", "2.3798 -4.1219 0.0000", "-2.3798 1.3740 4.3321"], "supercell_matrix": [[-2, -3, -1], [0, 2, -1], [3, 0, -1]], "nearest_image_Å": 12.7}, "run_times": ["a rough start in PBEsol or PBEsol+U, an HSE06 relaxation, and the couplings in HSE06 and then in the three other methods, in VASP (190 atoms): 3,086 s on 16 vCPUs (Intel Xeon)."]}